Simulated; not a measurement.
{"series": "N on the O site in a stack of SiO₂ on Si(001), by its depth at interface 2, Si(001) under SiO₂", "what_changes": "its depth, and with it the local bonds and strain, and the potential of any built-in field, which in a glass is an accident of this small cell", "about": "These values are gathered from the members' own records, and the series may have further members that aren't given here. A pair of members is compared in the methods that have both. The methods disagree on it if two put it in opposite orders, each by more than any stated margin, and it's otherwise too close to tell if one is within that margin. Signs are counted likewise. A percentage is null where the mean size is within the margin. Agreement between methods doesn't show that they're right.", "quantities": [{"quantity": "the level 0/−1, in eV over the valence edge of Si", "methods_and_checks": ["Plane-wave PAW DFT, with waves that fade out about a cutoff of 510 eV and end at 561, the one k-point (¼, ¼, ¼) and 0.01 eV of Gaussian smearing. The meta-GGA r²SCAN and the screened hybrid HSE06 each relaxed all the atoms, at a fixed lattice. Each cell is a periodic stack of 200 to 350 atoms or so, and a charge's images are corrected for in a model of layered dielectrics. Each charge has the lowest form that a search found near that site with the charge kept at the defect. Where a level lies outside the stack's gap, one of its charges is only metastable, and may lie several eV over a form that gives its carrier to the bands. A layer's band edges are calculated apart, in the same functional on a k-mesh, and lined up by the potential at its inner atoms. They are the bulk material's, and lack a thin layer's confinement, though a monolayer's are those of the lone sheet. A crystal's have r²SCAN's shift from spin–orbit coupling, which nothing else has, and a glass's lie in the tails of its bands. Against 10 measured levels of dangling bonds at Si and SiC under SiO₂, HSE06 was 0.58 eV off on average (28% of the gap). That failed our check, as it did no better between like cases than predicting no change. On Si its +1/0 levels were on average 0.31 eV too low (28%), and its 0/−1 levels 0.13 eV too high (12%). On SiC those of a C adatom over a second-layer C, which may not be the measured centre, were 2.01 eV too high (62%). Against 46 measured levels of main-group defects in bulk crystals, placed in the middle of such stacks' channels, HSE06 gave a value for 43, and was 0.13 eV off on average (7% of the gap). That missed our marks, but beat predicting no change between like cases. Against 24 measured levels of transition metals placed likewise, HSE06 was 0.18 eV off on average (13% of the gap). That passed our check. Against 9 measured levels in insulators, which are less surely assigned, HSE06 gave a value for 7, and was 0.54 eV off on average (8% of the insulator's calculated gap), mostly too low. That missed our marks, but beat predicting no change between like cases. Against 36 measured valence offsets at insulators, HSE06 was 0.73 eV off on average (36% of their size), mostly too low. That missed our marks, but beat predicting no change between like cases. HSE06's isotropic hyperfine couplings were a median of 22% from 9 measured ones. That missed our marks, but beat predicting no change between like cases."], "members": [{"member": "5.5 Å into the amorphous SiO₂ from interface 2, Si(001) under SiO₂ (at O246, which was bonded to two Si)", "HSE06": 0.07, "HISS": 0.37, "TASK": -0.41, "r²SCAN": -0.16}, {"member": "1.3 Å into the amorphous SiO₂ from interface 2, Si(001) under SiO₂ (at O235, which was bonded to two Si)", "note": "In HSE06 these atoms have left their sites in the clean stack, by up to 2.1 Å: in charge +1, O135; in charge 0, O134; in charge −1, O134 and O135. The energies and levels of such a charge include that rearrangement. In charge 0 the atoms ended in different forms in HSE06 and r²SCAN, so part of their difference is one of structure.", "HSE06": -0.26, "HISS": 0.03, "TASK": -0.63, "r²SCAN": -0.9}, {"member": "0.5 Å into the amorphous SiO₂ from interface 2, Si(001) under SiO₂ (at O217, which was bonded to two Si)", "note": "In HSE06 these atoms have left their sites in the clean stack, by up to 2.4 Å: in charge +1, O257. The energies and levels of such a charge include that rearrangement. In charge +1 the atoms ended in different forms in HSE06 and r²SCAN, so part of their difference is one of structure.", "HSE06": 0.11, "HISS": 0.2, "TASK": -0.05, "r²SCAN": 0.02}, {"member": "0.3 Å into the Si from interface 2, Si(001) under SiO₂ (at O257, which was bonded to two Si)", "note": "In HSE06 these atoms have left their sites in the clean stack, by up to 2.3 Å: in charge +1, N259. The energies and levels of such a charge include that rearrangement.", "HSE06": 0.34, "HISS": 0.46, "TASK": 0.14, "r²SCAN": 0.21}], "agreement": {"margin": 0.05, "HISS against HSE06": {"on_each_member's_sign": {"agree": 3, "disagree": 0, "too_close_to_tell": 1}, "on_each_pair's_order": {"agree": 5, "disagree": 0, "too_close_to_tell": 1}, "mean_difference": 0.2, "mean_absolute_difference_as_percent_of_the_mean_size": 102.6, "mean_absolute_difference_in_changes_between_members_as_percent_of_their_mean_size": 43.5}, "TASK against HSE06": {"on_each_member's_sign": {"agree": 2, "disagree": 1, "too_close_to_tell": 1}, "on_each_pair's_order": {"agree": 5, "disagree": 0, "too_close_to_tell": 1}, "mean_difference": -0.302, "mean_absolute_difference_as_percent_of_the_mean_size": 155.1, "mean_absolute_difference_in_changes_between_members_as_percent_of_their_mean_size": 61.4}, "r²SCAN against HSE06": {"on_each_member's_sign": {"agree": 2, "disagree": 1, "too_close_to_tell": 1}, "on_each_pair's_order": {"agree": 5, "disagree": 0, "too_close_to_tell": 1}, "mean_difference": -0.273, "mean_absolute_difference_as_percent_of_the_mean_size": 139.7, "mean_absolute_difference_in_changes_between_members_as_percent_of_their_mean_size": 95.1}}}, {"quantity": "the formation energy of charge 0, in eV, with atoms exchanged with their elements", "methods_and_checks": ["Plane-wave PAW DFT, with waves that fade out about a cutoff of 510 eV and end at 561, the one k-point (¼, ¼, ¼) and 0.01 eV of Gaussian smearing. The meta-GGA r²SCAN and the screened hybrid HSE06 each relaxed all the atoms, at a fixed lattice. Each cell is a periodic stack of 200 to 350 atoms or so, and a charge's images are corrected for in a model of layered dielectrics. Each charge has the lowest form that a search found near that site with the charge kept at the defect. Where a level lies outside the stack's gap, one of its charges is only metastable, and may lie several eV over a form that gives its carrier to the bands. A layer's band edges are calculated apart, in the same functional on a k-mesh, and lined up by the potential at its inner atoms. They are the bulk material's, and lack a thin layer's confinement, though a monolayer's are those of the lone sheet. A crystal's have r²SCAN's shift from spin–orbit coupling, which nothing else has, and a glass's lie in the tails of its bands. Against 10 measured levels of dangling bonds at Si and SiC under SiO₂, HSE06 was 0.58 eV off on average (28% of the gap). That failed our check, as it did no better between like cases than predicting no change. On Si its +1/0 levels were on average 0.31 eV too low (28%), and its 0/−1 levels 0.13 eV too high (12%). On SiC those of a C adatom over a second-layer C, which may not be the measured centre, were 2.01 eV too high (62%). Against 46 measured levels of main-group defects in bulk crystals, placed in the middle of such stacks' channels, HSE06 gave a value for 43, and was 0.13 eV off on average (7% of the gap). That missed our marks, but beat predicting no change between like cases. Against 24 measured levels of transition metals placed likewise, HSE06 was 0.18 eV off on average (13% of the gap). That passed our check. Against 9 measured levels in insulators, which are less surely assigned, HSE06 gave a value for 7, and was 0.54 eV off on average (8% of the insulator's calculated gap), mostly too low. That missed our marks, but beat predicting no change between like cases. Against 36 measured valence offsets at insulators, HSE06 was 0.73 eV off on average (36% of their size), mostly too low. That missed our marks, but beat predicting no change between like cases. HSE06's isotropic hyperfine couplings were a median of 22% from 9 measured ones. That missed our marks, but beat predicting no change between like cases."], "members": [{"member": "5.5 Å into the amorphous SiO₂ from interface 2, Si(001) under SiO₂ (at O246, which was bonded to two Si)", "HSE06": 5.37, "HISS": 5.49, "r²SCAN": 5.25}, {"member": "1.3 Å into the amorphous SiO₂ from interface 2, Si(001) under SiO₂ (at O235, which was bonded to two Si)", "note": "In HSE06 these atoms have left their sites in the clean stack, by up to 2.1 Å: in charge +1, O135; in charge 0, O134; in charge −1, O134 and O135. The energies and levels of such a charge include that rearrangement. In charge 0 the atoms ended in different forms in HSE06 and r²SCAN, so part of their difference is one of structure.", "HSE06": 4.83, "HISS": 4.92, "r²SCAN": 5.14}, {"member": "0.5 Å into the amorphous SiO₂ from interface 2, Si(001) under SiO₂ (at O217, which was bonded to two Si)", "note": "In HSE06 these atoms have left their sites in the clean stack, by up to 2.4 Å: in charge +1, O257. The energies and levels of such a charge include that rearrangement. In charge +1 the atoms ended in different forms in HSE06 and r²SCAN, so part of their difference is one of structure.", "HSE06": 4.54, "HISS": 4.84, "r²SCAN": 4.27}, {"member": "0.3 Å into the Si from interface 2, Si(001) under SiO₂ (at O257, which was bonded to two Si)", "note": "In HSE06 these atoms have left their sites in the clean stack, by up to 2.3 Å: in charge +1, N259. The energies and levels of such a charge include that rearrangement.", "HSE06": 4.25, "HISS": 4.54, "r²SCAN": 4.03}], "agreement": {"margin": 0.05, "all methods": {"on_each_member's_sign": {"agree": 4, "disagree": 0}, "on_each_pair's_order": {"agree": 6, "disagree": 0}}, "HISS against HSE06": {"on_each_member's_sign": {"agree": 4, "disagree": 0}, "on_each_pair's_order": {"agree": 6, "disagree": 0}, "mean_difference": 0.2, "mean_absolute_difference_as_percent_of_the_mean_size": 4.2, "mean_absolute_difference_in_changes_between_members_as_percent_of_their_mean_size": 21.9}, "r²SCAN against HSE06": {"on_each_member's_sign": {"agree": 4, "disagree": 0}, "on_each_pair's_order": {"agree": 6, "disagree": 0}, "mean_difference": -0.075, "mean_absolute_difference_as_percent_of_the_mean_size": 4.8, "mean_absolute_difference_in_changes_between_members_as_percent_of_their_mean_size": 50.4}}}, {"quantity": "the formation energy of charge −1, in eV, with atoms exchanged with their elements and the Fermi level at the valence edge of Si", "methods_and_checks": ["Plane-wave PAW DFT, with waves that fade out about a cutoff of 510 eV and end at 561, the one k-point (¼, ¼, ¼) and 0.01 eV of Gaussian smearing. The meta-GGA r²SCAN and the screened hybrid HSE06 each relaxed all the atoms, at a fixed lattice. Each cell is a periodic stack of 200 to 350 atoms or so, and a charge's images are corrected for in a model of layered dielectrics. Each charge has the lowest form that a search found near that site with the charge kept at the defect. Where a level lies outside the stack's gap, one of its charges is only metastable, and may lie several eV over a form that gives its carrier to the bands. A layer's band edges are calculated apart, in the same functional on a k-mesh, and lined up by the potential at its inner atoms. They are the bulk material's, and lack a thin layer's confinement, though a monolayer's are those of the lone sheet. A crystal's have r²SCAN's shift from spin–orbit coupling, which nothing else has, and a glass's lie in the tails of its bands. Against 10 measured levels of dangling bonds at Si and SiC under SiO₂, HSE06 was 0.58 eV off on average (28% of the gap). That failed our check, as it did no better between like cases than predicting no change. On Si its +1/0 levels were on average 0.31 eV too low (28%), and its 0/−1 levels 0.13 eV too high (12%). On SiC those of a C adatom over a second-layer C, which may not be the measured centre, were 2.01 eV too high (62%). Against 46 measured levels of main-group defects in bulk crystals, placed in the middle of such stacks' channels, HSE06 gave a value for 43, and was 0.13 eV off on average (7% of the gap). That missed our marks, but beat predicting no change between like cases. Against 24 measured levels of transition metals placed likewise, HSE06 was 0.18 eV off on average (13% of the gap). That passed our check. Against 9 measured levels in insulators, which are less surely assigned, HSE06 gave a value for 7, and was 0.54 eV off on average (8% of the insulator's calculated gap), mostly too low. That missed our marks, but beat predicting no change between like cases. Against 36 measured valence offsets at insulators, HSE06 was 0.73 eV off on average (36% of their size), mostly too low. That missed our marks, but beat predicting no change between like cases. HSE06's isotropic hyperfine couplings were a median of 22% from 9 measured ones. That missed our marks, but beat predicting no change between like cases."], "members": [{"member": "5.5 Å into the amorphous SiO₂ from interface 2, Si(001) under SiO₂ (at O246, which was bonded to two Si)", "HSE06": 5.44, "HISS": 5.86, "r²SCAN": 5.09}, {"member": "1.3 Å into the amorphous SiO₂ from interface 2, Si(001) under SiO₂ (at O235, which was bonded to two Si)", "note": "In HSE06 these atoms have left their sites in the clean stack, by up to 2.1 Å: in charge +1, O135; in charge 0, O134; in charge −1, O134 and O135. The energies and levels of such a charge include that rearrangement. In charge 0 the atoms ended in different forms in HSE06 and r²SCAN, so part of their difference is one of structure.", "HSE06": 4.57, "HISS": 4.95, "r²SCAN": 4.23}, {"member": "0.5 Å into the amorphous SiO₂ from interface 2, Si(001) under SiO₂ (at O217, which was bonded to two Si)", "note": "In HSE06 these atoms have left their sites in the clean stack, by up to 2.4 Å: in charge +1, O257. The energies and levels of such a charge include that rearrangement. In charge +1 the atoms ended in different forms in HSE06 and r²SCAN, so part of their difference is one of structure.", "HSE06": 4.65, "HISS": 5.03, "r²SCAN": 4.29}, {"member": "0.3 Å into the Si from interface 2, Si(001) under SiO₂ (at O257, which was bonded to two Si)", "note": "In HSE06 these atoms have left their sites in the clean stack, by up to 2.3 Å: in charge +1, N259. The energies and levels of such a charge include that rearrangement.", "HSE06": 4.6, "HISS": 5.0, "r²SCAN": 4.24}], "agreement": {"margin": 0.05, "all methods": {"on_each_member's_sign": {"agree": 4, "disagree": 0}, "on_each_pair's_order": {"agree": 4, "disagree": 0, "too_close_to_tell": 2}}, "HISS against HSE06": {"on_each_member's_sign": {"agree": 4, "disagree": 0}, "on_each_pair's_order": {"agree": 4, "disagree": 0, "too_close_to_tell": 2}, "mean_difference": 0.395, "mean_absolute_difference_as_percent_of_the_mean_size": 8.2, "mean_absolute_difference_in_changes_between_members_as_percent_of_their_mean_size": 5.3}, "r²SCAN against HSE06": {"on_each_member's_sign": {"agree": 4, "disagree": 0}, "on_each_pair's_order": {"agree": 4, "disagree": 0, "too_close_to_tell": 2}, "mean_difference": -0.353, "mean_absolute_difference_as_percent_of_the_mean_size": 7.3, "mean_absolute_difference_in_changes_between_members_as_percent_of_their_mean_size": 2.6}}}, {"quantity": "the level +1/0, in eV over the valence edge of Si", "methods_and_checks": ["Plane-wave PAW DFT, with waves that fade out about a cutoff of 510 eV and end at 561, the one k-point (¼, ¼, ¼) and 0.01 eV of Gaussian smearing. The meta-GGA r²SCAN and the screened hybrid HSE06 each relaxed all the atoms, at a fixed lattice. Each cell is a periodic stack of 200 to 350 atoms or so, and a charge's images are corrected for in a model of layered dielectrics. Each charge has the lowest form that a search found near that site with the charge kept at the defect. Where a level lies outside the stack's gap, one of its charges is only metastable, and may lie several eV over a form that gives its carrier to the bands. A layer's band edges are calculated apart, in the same functional on a k-mesh, and lined up by the potential at its inner atoms. They are the bulk material's, and lack a thin layer's confinement, though a monolayer's are those of the lone sheet. A crystal's have r²SCAN's shift from spin–orbit coupling, which nothing else has, and a glass's lie in the tails of its bands. Against 10 measured levels of dangling bonds at Si and SiC under SiO₂, HSE06 was 0.58 eV off on average (28% of the gap). That failed our check, as it did no better between like cases than predicting no change. On Si its +1/0 levels were on average 0.31 eV too low (28%), and its 0/−1 levels 0.13 eV too high (12%). On SiC those of a C adatom over a second-layer C, which may not be the measured centre, were 2.01 eV too high (62%). Against 46 measured levels of main-group defects in bulk crystals, placed in the middle of such stacks' channels, HSE06 gave a value for 43, and was 0.13 eV off on average (7% of the gap). That missed our marks, but beat predicting no change between like cases. Against 24 measured levels of transition metals placed likewise, HSE06 was 0.18 eV off on average (13% of the gap). That passed our check. Against 9 measured levels in insulators, which are less surely assigned, HSE06 gave a value for 7, and was 0.54 eV off on average (8% of the insulator's calculated gap), mostly too low. That missed our marks, but beat predicting no change between like cases. Against 36 measured valence offsets at insulators, HSE06 was 0.73 eV off on average (36% of their size), mostly too low. That missed our marks, but beat predicting no change between like cases. HSE06's isotropic hyperfine couplings were a median of 22% from 9 measured ones. That missed our marks, but beat predicting no change between like cases."], "members": [{"member": "1.3 Å into the amorphous SiO₂ from interface 2, Si(001) under SiO₂ (at O235, which was bonded to two Si)", "note": "In HSE06 these atoms have left their sites in the clean stack, by up to 2.1 Å: in charge +1, O135; in charge 0, O134; in charge −1, O134 and O135. The energies and levels of such a charge include that rearrangement. In charge 0 the atoms ended in different forms in HSE06 and r²SCAN, so part of their difference is one of structure.", "HSE06": -0.36, "HISS": -0.47, "TASK": -0.68, "r²SCAN": -0.19}, {"member": "0.5 Å into the amorphous SiO₂ from interface 2, Si(001) under SiO₂ (at O217, which was bonded to two Si)", "note": "In HSE06 these atoms have left their sites in the clean stack, by up to 2.4 Å: in charge +1, O257. The energies and levels of such a charge include that rearrangement. In charge +1 the atoms ended in different forms in HSE06 and r²SCAN, so part of their difference is one of structure.", "HSE06": -0.83, "HISS": -0.64, "TASK": -1.73, "r²SCAN": -1.32}, {"member": "0.3 Å into the Si from interface 2, Si(001) under SiO₂ (at O257, which was bonded to two Si)", "note": "In HSE06 these atoms have left their sites in the clean stack, by up to 2.3 Å: in charge +1, N259. The energies and levels of such a charge include that rearrangement.", "HSE06": 0.11, "HISS": 0.33, "TASK": -0.65, "r²SCAN": -0.31}], "agreement": {"margin": 0.05, "HISS against HSE06": {"on_each_member's_sign": {"agree": 3, "disagree": 0}, "on_each_pair's_order": {"agree": 3, "disagree": 0}, "mean_difference": 0.1, "mean_absolute_difference_as_percent_of_the_mean_size": 40.0, "mean_absolute_difference_in_changes_between_members_as_percent_of_their_mean_size": 35.1}, "TASK against HSE06": {"on_each_member's_sign": {"agree": 2, "disagree": 1}, "on_each_pair's_order": {"agree": 2, "disagree": 0, "too_close_to_tell": 1}, "mean_difference": -0.66, "mean_absolute_difference_as_percent_of_the_mean_size": 152.3, "mean_absolute_difference_in_changes_between_members_as_percent_of_their_mean_size": 61.7}, "r²SCAN against HSE06": {"on_each_member's_sign": {"agree": 2, "disagree": 1}, "on_each_pair's_order": {"agree": 2, "disagree": 1}, "mean_difference": -0.247, "mean_absolute_difference_as_percent_of_the_mean_size": 83.1, "mean_absolute_difference_in_changes_between_members_as_percent_of_their_mean_size": 70.2}}}, {"quantity": "the formation energy of charge +1, in eV, with atoms exchanged with their elements and the Fermi level at the valence edge of Si", "methods_and_checks": ["Plane-wave PAW DFT, with waves that fade out about a cutoff of 510 eV and end at 561, the one k-point (¼, ¼, ¼) and 0.01 eV of Gaussian smearing. The meta-GGA r²SCAN and the screened hybrid HSE06 each relaxed all the atoms, at a fixed lattice. Each cell is a periodic stack of 200 to 350 atoms or so, and a charge's images are corrected for in a model of layered dielectrics. Each charge has the lowest form that a search found near that site with the charge kept at the defect. Where a level lies outside the stack's gap, one of its charges is only metastable, and may lie several eV over a form that gives its carrier to the bands. A layer's band edges are calculated apart, in the same functional on a k-mesh, and lined up by the potential at its inner atoms. They are the bulk material's, and lack a thin layer's confinement, though a monolayer's are those of the lone sheet. A crystal's have r²SCAN's shift from spin–orbit coupling, which nothing else has, and a glass's lie in the tails of its bands. Against 10 measured levels of dangling bonds at Si and SiC under SiO₂, HSE06 was 0.58 eV off on average (28% of the gap). That failed our check, as it did no better between like cases than predicting no change. On Si its +1/0 levels were on average 0.31 eV too low (28%), and its 0/−1 levels 0.13 eV too high (12%). On SiC those of a C adatom over a second-layer C, which may not be the measured centre, were 2.01 eV too high (62%). Against 46 measured levels of main-group defects in bulk crystals, placed in the middle of such stacks' channels, HSE06 gave a value for 43, and was 0.13 eV off on average (7% of the gap). That missed our marks, but beat predicting no change between like cases. Against 24 measured levels of transition metals placed likewise, HSE06 was 0.18 eV off on average (13% of the gap). That passed our check. Against 9 measured levels in insulators, which are less surely assigned, HSE06 gave a value for 7, and was 0.54 eV off on average (8% of the insulator's calculated gap), mostly too low. That missed our marks, but beat predicting no change between like cases. Against 36 measured valence offsets at insulators, HSE06 was 0.73 eV off on average (36% of their size), mostly too low. That missed our marks, but beat predicting no change between like cases. HSE06's isotropic hyperfine couplings were a median of 22% from 9 measured ones. That missed our marks, but beat predicting no change between like cases."], "members": [{"member": "1.3 Å into the amorphous SiO₂ from interface 2, Si(001) under SiO₂ (at O235, which was bonded to two Si)", "note": "In HSE06 these atoms have left their sites in the clean stack, by up to 2.1 Å: in charge +1, O135; in charge 0, O134; in charge −1, O134 and O135. The energies and levels of such a charge include that rearrangement. In charge 0 the atoms ended in different forms in HSE06 and r²SCAN, so part of their difference is one of structure.", "HSE06": 5.19, "HISS": 5.39, "r²SCAN": 5.33}, {"member": "0.5 Å into the amorphous SiO₂ from interface 2, Si(001) under SiO₂ (at O217, which was bonded to two Si)", "note": "In HSE06 these atoms have left their sites in the clean stack, by up to 2.4 Å: in charge +1, O257. The energies and levels of such a charge include that rearrangement. In charge +1 the atoms ended in different forms in HSE06 and r²SCAN, so part of their difference is one of structure.", "HSE06": 5.36, "HISS": 5.48, "r²SCAN": 5.59}, {"member": "0.3 Å into the Si from interface 2, Si(001) under SiO₂ (at O257, which was bonded to two Si)", "note": "In HSE06 these atoms have left their sites in the clean stack, by up to 2.3 Å: in charge +1, N259. The energies and levels of such a charge include that rearrangement.", "HSE06": 4.15, "HISS": 4.21, "r²SCAN": 4.34}], "agreement": {"margin": 0.05, "all methods": {"on_each_member's_sign": {"agree": 3, "disagree": 0}, "on_each_pair's_order": {"agree": 3, "disagree": 0}}, "HISS against HSE06": {"on_each_member's_sign": {"agree": 3, "disagree": 0}, "on_each_pair's_order": {"agree": 3, "disagree": 0}, "mean_difference": 0.127, "mean_absolute_difference_as_percent_of_the_mean_size": 2.6, "mean_absolute_difference_in_changes_between_members_as_percent_of_their_mean_size": 11.6}, "r²SCAN against HSE06": {"on_each_member's_sign": {"agree": 3, "disagree": 0}, "on_each_pair's_order": {"agree": 3, "disagree": 0}, "mean_difference": 0.187, "mean_absolute_difference_as_percent_of_the_mean_size": 3.8, "mean_absolute_difference_in_changes_between_members_as_percent_of_their_mean_size": 7.4}}}]}